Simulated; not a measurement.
{"fragment": "HF", "formula": "HF", "face": "HfSi(210)", "about": "Part of a network of reactions for the thermal atomic layer deposition of HfSi on itself. The slab was cut from the crystal at rev-vdW-DF2's lattice (a = 6.878, b = 3.778, c = 5.234 Å), and is 6.0 Å thick, with its lowest 42% of atoms held and Si outermost. In rev-vdW-DF2 it had the lowest surface energy of 39 endings of 9 low-index faces that aren't polar, each in its smallest cell, at chemical potentials midway between those of the film's equilibria with its two neighbouring solids. In rev-vdW-DF2's tests of this slab with Cl, CO and an adatom, a finer k-mesh than the energies' moved an energy of adsorption by up to 0.004 eV (0.2%), a wider cell (where the site was the same) by 0.009 eV (0.5%), and more held layers by 0.07 eV (4.1%), where the percentages are of those energies' mean size.", "method": "Plane-wave PAW DFT. rev-vdW-DF2 made the structures and vibrations, from starts that learned potentials proposed, and r²SCAN+rVV10, optB88-vdW and RPBE are single points on those structures. optB88-vdW is close kin to rev-vdW-DF2, so their agreement shows little, and RPBE has no dispersion, so it binds large fragments too weakly. A star marks what is adsorbed. Each fragment is alone in its cell on a clean face, where a film that grows is crowded and rough. Energies are electronic, with no zero-point energy unless they say so. The slab is Hf24Si24, with its lowest 20 atoms held, in a cell of 1.07 nm² by 20 Å, with a dipole correction. Its k-mesh is 2×2 shifted for structures and 3×3 for energies, which are extrapolated from a Gaussian smearing of 0.2 eV. Each energy had a search for lower electronic states. rev-vdW-DF2's also tested for a magnet, and the other methods have spin only where it found one. Free molecules and solids were relaxed in rev-vdW-DF2 too, in cells and meshes of their own, and each method has one cutoff for them and the slab. Atoms count as bonded within 1.22 times the sum of their covalent radii plus 0.1 Å, and hollows of different stacking aren't told apart. Wavenumbers are with the slab held still, so by the reduced mass the stretch of a bond to one of its atoms is too low, by up to about half where that atom is much the lighter.", "search": "The learned potential PET-MAD relaxed 32 starts, which were made by docking it at random sites. It then tried 16 changes to the lowest. Another learned potential relaxed 48 more starts. DFT relaxed 3 of the proposed structures.", "known_errors": ["Against 9 binding energies of H, O and small molecules on Ru, Rh and Ir, derived from measurements, the mean absolute error was 0.33 eV (29% of the mean size) in rev-vdW-DF2, 0.49 (43%) in r²SCAN+rVV10, 0.33 (29%) in optB88-vdW and 0.29 (25%) in RPBE. In rev-vdW-DF2, all of them were too strong. RPBE's error is mostly that of NH₃ and two alkanes, which it binds too weakly or not at all. In rev-vdW-DF2, 7 differences between them of over 0.2 eV (0.61 on average) were 25% off, and 100% had the right sign. So rev-vdW-DF2 missed our pass mark (0.2 eV and 25%, with differences under 50% off and 85% right in sign). Trends between faces are barely tested. No measured case had a halogen, a precursor or a large ligand, or was on Mo or a compound.", "A random 75 early fragments were searched again, about three times as hard and from another seed. In rev-vdW-DF2 that found a state over 0.1 eV lower (3% of a mean formation energy) in 6 of them, by at most 0.8 eV. The larger ones among them had had about 50 to 65 starts on PET-MAD, where later ones have 112."], "adsorption_energy_eV": {"reaction": "HF(g) → HF*", "rev-vdW-DF2": -0.64, "r²SCAN+rVV10": -0.75, "optB88-vdW": -0.65, "RPBE": -0.36, "range": "0.39 eV, 65% of their mean size (0.11 eV without RPBE)", "signs": "agree"}, "desorption": {"about": "Whole, by detailed balance with an ideal gas, assuming that every collision sticks with no barrier, on 15 sites a nm². It may react sooner. The adsorbate's atoms vibrate harmonically on a rigid slab, with imaginary modes and those under 50 cm⁻¹ raised to that, which understates the entropy of what is loosely bound.", "°C": [200, 300, 400], "rev-vdW-DF2_zero_point_change_on_adsorbing_eV": 0.02, "free_energy_of_adsorption_at_10_Pa_eV": {"rev-vdW-DF2": [0.38, 0.59, 0.8], "r²SCAN+rVV10": [0.27, 0.48, 0.7], "optB88-vdW": [0.37, 0.58, 0.79], "RPBE": [0.66, 0.88, 1.09]}, "log10_rate_constant_per_s": {"rev-vdW-DF2": [8.3, 9.4, 10.2], "r²SCAN+rVV10": [7.1, 8.5, 9.4], "optB88-vdW": [8.2, 9.3, 10.1], "RPBE": [11.3, 11.9, 12.3], "range": [4.2, 3.4, 2.9], "range_without_RPBE": [1.2, 0.9, 0.8]}}, "in_rev-vdW-DF2": {"bonded": "F to 1 Hf", "bonds_to_the_slab_Å": {"F1–Hf(s)": [2.32]}, "own_bonds_Å": {"F1–H2": 1.0}, "bader_charge_e": -0.15, "bader_charges_e": {"F1": -0.74, "H2": 0.59}, "work_function_eV": {"clean": 4.4, "with_it": 4.44}, "d_band_centre_of_the_bonded_atoms_when_clean_eV": 1.36, "largest_move_of_a_slab_atom_Å": 0.09, "wavenumbers_cm-1": "77 155 209 500 688 2617", "poses_and_their_eV_above_it_on_the_structures_mesh": [["F to 1 Hf", 0.0], ["F to 1 Hf", 0.04]], "structure_Å": "F1 0.00 0.00 1.93; H2 -0.96 -0.11 1.65; Hf(s) 0.39 0.22 -0.35"}, "run_times": ["a search for a fragment's poses with the learned potential PET-MAD (50 atoms): 111 s on 16 vCPUs (Intel Xeon).", "relaxations with a learned potential, and not DFT (50 atoms): 8 s on one shared H100.", "rev-vdW-DF2 relaxation of a slab, 4 runs (48 to 50 atoms): 34 to 112 s each on 16 vCPUs (AMD EPYC, Intel Xeon).", "rev-vdW-DF2 single point on a slab, with a search for lower electronic states, 3 runs (48 to 50 atoms): 19 to 487 s each on 16 vCPUs (AMD EPYC, Intel Xeon).", "r²SCAN+rVV10 single point on a slab, with a search for lower electronic states, 2 runs (48 to 50 atoms): 95 to 219 s each on 16 vCPUs (AMD EPYC, Intel Xeon).", "optB88-vdW single point on a slab, with a search for lower electronic states, 2 runs (48 to 50 atoms): 31 to 36 s each on 16 vCPUs (Intel Xeon).", "RPBE single point on a slab, with a search for lower electronic states, 2 runs (48 to 50 atoms): 28 to 48 s each on 16 vCPUs (AMD EPYC, Intel Xeon).", "rev-vdW-DF2 force constants of an adsorbate by finite differences in the DFT code (50 atoms): 117 s on 16 vCPUs (AMD EPYC)."]}